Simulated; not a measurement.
{"formula": "Ni3Ir2Ga3", "space_group": "Cmmm", "property": "orbital make-up of the electronic states", "method": {"name": "r²SCAN, with Löwdin's projections of the states", "program": "our DFT code", "known_error": "In our tests on 61 crystals, our DFT code and VASP agreed within 0.05 eV on a centre and 1 point on a share nine times in ten, but another choice of orbitals often changes a share by 10 to 60% of itself, and typically moves a centre by 0.1 eV, or by 0.3 for an early metal's d and 0.7 for a metal's p."}, "notes": ["Our DFT code projects the states on free atoms' orbitals, made orthogonal by Löwdin's method, and our own script averages over energy, so counts and shares are approximate.", "A shell's centre is the mean energy of the middle 80% of its filled states, over all its element's atoms, and its marks are the means around their 10% and 90% points. Its count includes its share of the bonds, so a formally empty shell has one too.", "Energies are from the Fermi level, and states are counted down to −12 eV, or −17 for Ga 4s and Ga 4p. A shell may have gaps between its marks, so its centre is a mean and needn't be a level. Weight in a distant band can pull a mark far out, and the centre too.", "Densities of states are of both spins, and are converged to about 5%, except beside narrow peaks and in dips. Those at the Fermi level are averaged over about 0.1 eV, so beside a steep edge they take in its tail.", "The rest of the states lies in shells that aren't named, such as most elements' outer s, or in no orbital, as between the atoms. Most metals' empty p shells aren't projected on, so their neighbours' counts and shares take in part of that weight.", "These states are calculated without spin–orbit coupling, which would split Ir 5d."], "caution": "The crystal's structure or ground state is in some doubt; see the notes after the results.", "values": {"filled_shells": {"Ni 3d": {"electrons_per_atom": 8.8, "centre_eV": -1.77, "lower_mark_eV": -3.7, "upper_mark_eV": -0.7}, "Ir 5d": {"electrons_per_atom": 8.1, "centre_eV": -3.14, "lower_mark_eV": -5.7, "upper_mark_eV": -0.8}, "Ga 4s": {"electrons_per_atom": 1.1, "centre_eV": -7.76, "lower_mark_eV": -10.5, "upper_mark_eV": -3.3}, "Ga 4p": {"electrons_per_atom": 2.3, "centre_eV": -4.61, "lower_mark_eV": -8.7, "upper_mark_eV": -1.4}}, "states_at_the_fermi_level_per_eV_per_atom": 0.49, "mean_states_per_eV_per_atom_in_ranges_from_the_fermi_level": {"−1.5 to 0 eV": 1.49, "−0.3 to 0 eV": 0.59, "0 to 0.3 eV": 0.46, "0 to 1.5 eV": 0.36}, "shares_at_the_fermi_level_percent": {"Ni 3d": 53, "Ir 5d": 28, "Ga 4p": 10, "Ga 4s": 3, "the rest": 6}, "states_at_the_fermi_level_per_eV_per_atom_of_its_element": {"Ni 3d": 0.69, "Ir 5d": 0.54, "Ga 4s": 0.041, "Ga 4p": 0.13}}, "structure": {"cell": {"a": 6.916, "b": 7.591, "c": 3.861}, "sites": [["Ni", "2a", 0, 0, 0], ["Ni", "4e", 0.25, 0.25, 0], ["Ir", "4h", 0.2751, 0, 0.5], ["Ga", "2b", 0.5, 0, 0], ["Ga", "4j", 0, 0.2202, 0.5]], "relaxed_in": "r²SCAN", "starting_structure": "a calculated one, made by putting other elements into a structure from the Materials Project or the Crystallography Open Database and relaxing it with the learned potential PET-OMat"}, "ground_state": {"method": "r²SCAN", "program": "our DFT code", "energy_above_hull_meV_per_atom": 0, "magnetic_order": "ferromagnetic"}, "notes_on_the_results": {"notes": ["Within 1.5 eV of the Fermi level the density of states, per eV and atom and averaged over about 0.1 eV, is highest (2.62) at −1.15 eV. It stays above half of that from −1.68 to −0.73 eV, which reaches beyond those 1.5 eV. Within 1.5 eV of the Fermi level it is lowest (0.25) at +0.45 eV.", "The remaining notes are on the crystal's structure and ground state.", "DFT often gives a metal weak moments that the real one lacks, so this one's may not be real.", "Spin–orbit coupling takes the ground state's largest spin moment from 0.35 to 0.23 μB."]}, "run_times": {"this_property": ["Our DFT code, r²SCAN single point with density of states, 3 runs (8 atoms, 2,873-point k-mesh for the density of states, spin-polarised): from 43 s (441 k-points) to 2.0 min (1,694 k-points) on 16 vCPUs (AMD EPYC), summing to 3.5 min."]}}